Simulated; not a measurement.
{"formula": "Fe2VSn", "space_group": "Fm-3m", "property": "relaxed structure and ground state", "method": {"name": "rev-vdW-DF2", "program": "VASP 6.6.1", "in_general": "The crystal is relaxed with density functional theory in VASP, a plane-wave PAW code, using rev-vdW-DF2, a nonlocal van der Waals functional, with spin. DFT starts from a learned potential's guess (PET-MAD or PET-OMat) where that lies near the starting structure, and from the starting structure too where the guess goes far. A few collinear magnetic orders are tried wherever a moment survives, and the relaxation keeps the starting symmetry unless such an order lowers it. All this is at 0 K, for perfectly ordered crystals, without zero-point energy, spin–orbit coupling or a Hubbard U. VASP gives the energies, forces and stresses, and our own optimiser moves the atoms and the cell, with the stress corrected for the finite cutoff.", "caveats": ["This functional's exchange is a GGA's, which makes a magnetic insulator's gap far too narrow, or closes it. In our test rev-vdW-DF2 gave NiCl₂ 1.0 eV, where HSE06 gave 4.2."]}, "notes": ["This functional's exchange is a GGA's, which makes a magnetic insulator's gap far too narrow, or closes it. In our test rev-vdW-DF2 gave NiCl₂ 1.0 eV, where HSE06 gave 4.2."], "structure": {"cell": {"a": 5.97}, "sites": [["Fe", "8c", 0.25, 0.25, 0.25], ["V", "4a", 0, 0, 0], ["Sn", "4b", 0.5, 0.5, 0.5]], "relaxed_in": "rev-vdW-DF2", "starting_structure": "a measured one from the Crystallography Open Database", "before_relaxation": {"space_group": "Fm-3m", "cell": {"a": 5.959}, "sites": [["Fe", "8c", 0.25, 0.25, 0.25], ["V", "4a", 0, 0, 0], ["Sn", "4b", 0.5, 0.5, 0.5]]}}, "values": {"volume_Å3_per_atom": 13.3, "density_g_per_cm3": 8.78, "formation_energy_eV_per_atom": -0.055, "band_gap_eV": 0.0, "magnetic_order": "antiferromagnetic", "net_spin_moment_μB_per_formula_unit": 0.0, "largest_atomic_spin_moment_μB": 1.34}, "measured": ["Measured at an unlisted temperature: a = 5.959 Å (Buschow et al., Journal of Magnetism and Magnetic Materials 38, 1, 1983; COD 1523356). The relaxed volume is 0.6% larger."], "notes_on_the_results": {"notes": ["Relaxed Fe₂VSn: space group Fm-3m, 4 atoms in the primitive cell, 13.30 Å³ per atom, 8.78 g/cm³", "Neighbours: Fe has 4 Sn at 2.59 Å, 4 V at 2.59 Å and 6 Fe at 2.99 Å. V has 8 Fe at 2.59 Å and 6 Sn at 2.99 Å. Sn has 8 Fe at 2.59 Å and 6 V at 2.99 Å.", "Formation energy: −0.055 eV per atom, from ferromagnetic bcc Fe (space group Im-3m), bcc V (space group Im-3m) and grey Sn (space group Fd-3m).", "Magnetism: antiferromagnetic, with no net moment. Spins are opposed in 1/3 of the Fe–Fe pairs at 2.99 Å and in 2/3 at 4.22 Å. The spins form alternating (100) layers, 3.0 Å apart. The moments within atomic spheres, whose radii are about 0.4 of each atom's shortest bond and so grow with it, are Fe ±1.34 μB.", "This is the lowest state found from 14 collinear starts. On the structure relaxed from parallel spins, rougher runs with fewer k-points give the states these energies in meV per Fe, by the share of pairs that are opposed: this order (1/3 of Fe–Fe at 2.97 Å), −49; parallel (0.6 μB on Fe and 0.2 μB on V), 0; 2/3 of Fe–Fe at 2.97 Å (0.9 μB on Fe), +4.3. With each relaxed and with the full k-points, this state lies 66 meV per Fe below parallel spins. The list leaves out further states, from +13.7 up.", "This order strains the crystal by up to 2.8%, which is averaged out in the structure above.", "Band gap (rev-vdW-DF2): none, so it is a metal. The density of states at the Fermi level, averaged over about 0.1 eV, is 0.52 per eV per atom."]}, "run_times": {"this_calculation": ["VASP, rev-vdW-DF2 single point, 20 runs: from 21 s (4 atoms, 5×5×5 k-mesh, spin-polarised, light settings) to 4.1 min (8 atoms, 567 k-points, spin-polarised) on 16 vCPUs, summing to 29 min.", "The learned potential PET-OMat, finite-difference Hessian to precondition DFT's relaxation, 8 runs: from 6 s to 9 s (both of those: 8 atoms) on 4 vCPUs (Intel Xeon), summing to 56 s.", "VASP, rev-vdW-DF2 relaxation, 8 runs (spin-polarised): from 99 s (4 atoms, 7×7×7 k-mesh, 3 steps) to 13 min (8 atoms, 245 k-points, 7 steps) on 16 vCPUs, summing to 51 min.", "VASP, rev-vdW-DF2 single point with band energies (8 atoms, 567 k-points, bands at 123 k-points, spin-polarised): 5.7 min on 16 vCPUs (AMD EPYC).", "Together these used 23 vCPU-hours."]}}